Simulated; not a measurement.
{"material": "KNb₀.₂₅Sb₀.₇₅O₃/KNbO₃ on PrScO₃(001)", "family": "junctions of perovskite oxides", "design": {"substrate": "PrScO3", "face": "001", "first": "KNb0.25Sb0.75O3", "second": "KNbO3"}, "junction": "KNb₀.₂₅Sb₀.₇₅O₃/KNbO₃ on PrScO₃(001)", "structure": "perovskite", "substrate": "PrScO₃", "face": "(001)", "method": {"program": "dft", "version": "0.2.0 for most permittivities and relaxations of superlattices", "settings": "PAW at 520 eV. Each layer is relaxed in r²SCAN as a strained bulk crystal. Its band edges are those of a dielectric-dependent hybrid, which is PBE0 with its share of exact exchange set once to the inverse of the layer's electronic permittivity in r²SCAN. r²SCAN adds the shifts from a finer k-mesh and from spin–orbit coupling. The potentials at the atoms of an r²SCAN superlattice line up the two layers, whose middles are held while the interfaces relax, and the barriers are the mean of its two interfaces'."}, "check_against_measurements": {"summary": "The barrier for holes was compared with five measured junctions (Schafranek et al., 2011; Treske et al., 2015; Baniecki et al., 2017; Kim et al., 2019; Hoffmann et al., 2026), which are too few for a verdict. Two of the five are photoemission values that their authors think 0.3 and 0.4 eV too small, and two more junctions were left out since laboratories disagree. Its mean error was 0.58 eV in a value, more than the measured values' mean size of 0.34 eV, and 0.43 eV in a change between two junctions, which beats predicting no change (0.73 eV) only through one of the five. Two barriers calculated as 1.1 eV were measured as 0.16 and 0.30 eV, and one calculated as −0.54 eV as 0.15 eV. HSE06, which hadn't been chosen beforehand, did better on the same five, with 0.37 eV in a value and 0.16 eV in a change. The barrier for electrons did worse than predicting no change, with a mean error of 1.2 eV on six junctions, whose values were derived from valence offsets and gaps, or from tunnelling fits that their authors call underestimates (Kim et al., 2017 and 2019; Cho et al., 2021). Alloys and the gaps are unchecked.", "properties": {"barrier for holes": {"bar": "missed, with too few cases, an error in a change of 0.43 eV, against a bar of 0.35 and 0.73 for predicting no change, and an error in a value of 0.58 eV, against a bar of 0.17", "least_change_taken_as_resolved": "0.75 eV"}}, "failed": {"barrier for electrons": "an error in a change of 0.83 eV, against a bar of 0.13 and 0.27 for predicting no change"}}, "warnings": "An alloy is one small ordered cell, the interfaces are undoped, and the atoms don't vibrate. Whether a layer could be grown, or would relax its strain, separate or take another structure, is untested. Each bulk layer keeps a centre of inversion, so a ferroelectric is calculated unpolarised. The superlattice's free planes can polarise. In five junctions with a titanate, barring their moves in the plane changed the r²SCAN line-up by up to 0.05 eV. Relaxed in the DFT code's r²SCAN, eleven alloys' lattice constants lay from 0.1% below to 0.8% above the interpolated ones, so an alloy's strains can be out by that much. Two B cations in equal amounts are in rock-salt order, whose gap may be far from a random alloy's. The layers share an AO plane at one interface and a BO₂ plane at the other, and the barriers are the mean of the two. Those planes leave no charge even where the cations' valences differ, so any electron gas is left out.", "definitions": "The barrier for electrons is the second layer's conduction edge less the first's, and that for holes is the first's valence edge less the second's. Of the four methods, the last is the result, and the only one that the check against measurements speaks of. The substrate only sets the lattice in the plane. Strain is positive under tension, against a lattice that in an alloy is interpolated linearly between calculated ones.", "barriers_from_the_first_layer_into_the_second_eV": {"r²SCAN": {"electrons": 0.461, "holes": 0.115}, "HSE06": {"electrons": 0.53, "holes": -0.041}, "dielectric-dependent hybrid": {"electrons": 0.428, "holes": -0.315}, "that hybrid with spin–orbit coupling": {"electrons": 0.385, "holes": -0.318}}, "calculated_alignment": "staggered (type II)", "layers": [{"material": "KNb₀.₂₅Sb₀.₇₅O₃", "is_an_ordered_model_of_an_alloy": true, "strains_along_the_cell_vectors_in_the_plane_percent": [1.6, 1.6], "principal_strains_in_the_plane_percent": [1.6, 1.6], "strain_along_the_growth_percent": -0.66, "mean_bonds_A": {"Nb–O": 2.004, "Sb–O": 2.003}, "mean_B_O_B_angles_degrees": {"in the plane": 180.0, "across the plane": 180.0}, "electronic_permittivity_r2scan": 4.48, "share_of_exact_exchange": 0.223, "orbitals_of_the_edges_r2scan": {"valence": {"O 2p": 1.0}, "conduction": {"O 2s": 0.18, "O 2p": 0.283, "Nb 5s": 0.025, "Nb 4d": 0.008, "Sb 5s": 0.483, "K 4s": 0.013}}, "gap_eV": {"r²SCAN": 1.309, "HSE06": 2.27, "dielectric-dependent hybrid": 2.746, "that hybrid with spin–orbit coupling": 2.754}, "structure_before_relaxing_A": {"symbols": ["O", "O", "O", "O", "O", "O", "O", "O", "O", "O", "O", "O", "Nb", "Sb", "Sb", "Sb", "K", "K", "K", "K"], "cell": [[5.708, 0.0, 0.0], [0.0, 5.708, 0.0], [0.0, 0.0, 7.869598]], "positions": [[1.2843, 1.5697, -0.196741], [4.1383, 1.2843, 0.196741], [1.5697, 4.4237, -0.196741], [4.4237, 4.1383, 0.196741], [0.285398, 0.0, 1.9674], [2.568602, 2.854, 1.9674], [1.2843, 1.5697, 4.13154], [4.1383, 1.2843, 3.738058], [1.5697, 4.4237, 4.13154], [4.4237, 4.1383, 3.738058], [-0.285398, 0.0, 5.902199], [3.139398, 2.854, 5.902199], [0.0, 0.0, 0.0], [2.854, 2.854, 0.0], [0.0, 0.0, 3.934799], [2.854, 2.854, 3.934799], [2.854, 0.0, 1.9674], [0.0, 2.854, 1.9674], [2.854, 0.0, 5.902199], [0.0, 2.854, 5.902199]]}, "structure_after_relaxing_A": {"symbols": ["O", "O", "O", "O", "O", "O", "O", "O", "O", "O", "O", "O", "Nb", "Sb", "Sb", "Sb", "K", "K", "K", "K"], "cell": [[5.708, 0.0, 0.0], [0.0, 5.708, 0.0], [-1.2e-05, 2e-05, 7.892464]], "positions": [[1.426792, 1.42674, 7.892175], [4.281288, 1.426805, 0.000109], [1.4267, 4.281214, 7.892355], [4.281196, 4.281279, 0.000289], [0.000281, 0.000107, 1.977202], [2.853513, 2.853823, 1.977258], [1.427934, 1.427708, 3.946654], [4.280231, 1.427943, 3.946066], [1.427757, 4.280077, 3.946398], [4.280054, 4.280312, 3.94581], [5.707707, -8.8e-05, 5.915262], [2.854474, 2.854196, 5.915206], [0.0, 0.0, -0.0], [2.854, 2.854, -0.0], [-6e-06, 1e-05, 3.946232], [2.853994, 2.85401, 3.946232], [2.853952, 4.3e-05, 1.980912], [-4.3e-05, 2.854062, 1.980927], [2.854036, -2.4e-05, 5.911553], [3.1e-05, 2.853958, 5.911537]]}}, {"material": "KNbO₃", "is_an_ordered_model_of_an_alloy": false, "strains_along_the_cell_vectors_in_the_plane_percent": [0.99, 0.99], "principal_strains_in_the_plane_percent": [0.99, 0.99], "strain_along_the_growth_percent": -0.37, "mean_bonds_A": {"Nb–O": 2.009}, "mean_B_O_B_angles_degrees": {"in the plane": 180.0, "across the plane": 180.0}, "electronic_permittivity_r2scan": 5.79, "share_of_exact_exchange": 0.173, "orbitals_of_the_edges_r2scan": {"valence": {"O 2p": 1.0}, "conduction": {"Nb 4d": 1.0}}, "gap_eV": {"r²SCAN": 1.885, "HSE06": 2.759, "dielectric-dependent hybrid": 2.859, "that hybrid with spin–orbit coupling": 2.821}, "structure_before_relaxing_A": {"symbols": ["O", "O", "O", "O", "O", "O", "O", "O", "O", "O", "O", "O", "Nb", "Nb", "Nb", "Nb", "K", "K", "K", "K"], "cell": [[5.708, 0.0, 0.0], [0.0, 5.708, 0.0], [0.0, 0.0, 7.944863]], "positions": [[1.2843, 1.5697, -0.19865], [4.1383, 1.2843, 0.19865], [1.5697, 4.4237, -0.19865], [4.4237, 4.1383, 0.19865], [0.285359, 0.0, 1.986216], [2.568641, 2.854, 1.986216], [1.2843, 1.5697, 4.171081], [4.1383, 1.2843, 3.773782], [1.5697, 4.4237, 4.171081], [4.4237, 4.1383, 3.773782], [-0.285359, 0.0, 5.958647], [3.139359, 2.854, 5.958647], [0.0, 0.0, 0.0], [2.854, 2.854, 0.0], [0.0, 0.0, 3.972431], [2.854, 2.854, 3.972431], [2.854, 0.0, 1.986216], [0.0, 2.854, 1.986216], [2.854, 0.0, 5.958647], [0.0, 2.854, 5.958647]]}, "structure_after_relaxing_A": {"symbols": ["O", "O", "O", "O", "O", "O", "O", "O", "O", "O", "O", "O", "Nb", "Nb", "Nb", "Nb", "K", "K", "K", "K"], "cell": [[5.708, 0.0, 0.0], [0.0, 5.708, 0.0], [0.0, 0.0, 7.962785]], "positions": [[1.42703, 1.426978, 7.962469], [4.28103, 1.427022, 0.000316], [1.42697, 4.280978, 7.962469], [4.28097, 4.281022, 0.000316], [0.000495, -8.2e-05, 1.990696], [2.853505, 2.853918, 1.990696], [1.42703, 1.426978, 3.981708], [4.28103, 1.427022, 3.981076], [1.42697, 4.280978, 3.981708], [4.28097, 4.281022, 3.981076], [5.707505, 8.2e-05, 5.972088], [2.854495, 2.854082, 5.972088], [-0.0, 0.0, 0.0], [2.854, 2.854, 0.0], [-0.0, -0.0, 3.981392], [2.854, 2.854, 3.981392], [2.854011, -2.2e-05, 1.990696], [-1.1e-05, 2.853978, 1.990696], [2.853989, 2.2e-05, 5.972088], [1.1e-05, 2.854022, 5.972088]]}}], "superlattice": {"thicknesses_A": {"KNb₀.₂₅Sb₀.₇₅O₃": 21.7, "KNbO₃": 25.9}, "atoms_held": [1, 3, 6, 8, 11, 14, 17, 20, 23, 26, 29, 31, 34, 36, 39, 42, 45, 48, 51, 53, 56, 59, 63, 66, 70, 73, 76, 79, 82, 85, 89, 92, 95, 98, 102, 105, 108, 111, 115, 118], "structure_before_relaxing_A": {"symbols": ["O", "O", "O", "O", "O", "O", "O", "O", "O", "O", "O", "O", "O", "O", "O", "O", "O", "O", "O", "O", "O", "O", "O", "O", "O", "O", "O", "O", "O", "O", "O", "O", "O", "Nb", "Nb", "Nb", "Sb", "Sb", "Sb", "Sb", "Sb", "Sb", "Sb", "Sb", "K", "K", "K", "K", "K", "K", "K", "K", "K", "K", "K", "O", "O", "O", "O", "O", "O", "O", "O", "O", "O", "O", "O", "O", "O", "O", "O", "O", "O", "O", "O", "O", "O", "O", "O", "O", "O", "O", "O", "O", "O", "O", "O", "O", "O", "O", "O", "O", "O", "O", "Nb", "Nb", "Nb", "Nb", "Nb", "Nb", "Nb", "Nb", "Nb", "Nb", "Nb", "Nb", "Nb", "K", "K", "K", "K", "K", "K", "K", "K", "K", "K", "K", "K", "K"], "cell": [[5.708, 0.0, 0.0], [0.0, 5.708, 0.0], [-3.3e-05, 5.5e-05, 47.583327]], "positions": [[1.426771, 1.426775, 47.583038], [1.426792, 1.42674, 7.892175], [1.42678, 1.42676, 15.784639], [4.281276, 1.426825, 7.892573], [4.281264, 1.426845, 15.785037], [1.426679, 4.281249, 47.583218], [1.4267, 4.281214, 7.892355], [1.426688, 4.281234, 15.784819], [4.281184, 4.281299, 7.892753], [4.281172, 4.281319, 15.785217], [0.000281, 0.000107, 1.977202], [0.000269, 0.000127, 9.869666], [0.000257, 0.000147, 17.76213], [2.853513, 2.853823, 1.977258], [2.853501, 2.853843, 9.869722], [2.853489, 2.853863, 17.762186], [1.427934, 1.427708, 3.946654], [1.427922, 1.427728, 11.839118], [1.42791, 1.427748, 19.731582], [4.280231, 1.427943, 3.946066], [4.280219, 1.427963, 11.83853], [4.280207, 1.427983, 19.730994], [1.427757, 4.280077, 3.946398], [1.427745, 4.280097, 11.838862], [1.427733, 4.280117, 19.731326], [4.280054, 4.280312, 3.94581], [4.280042, 4.280332, 11.838274], [4.28003, 4.280352, 19.730738], [5.707707, 5.707912, 5.915262], [5.707695, 5.707932, 13.807726], [2.854474, 2.854196, 5.915206], [2.854462, 2.854216, 13.80767], [2.85445, 2.854236, 21.700134], [0.0, 0.0, -0.0], [5.707988, 2e-05, 7.892464], [5.707976, 4e-05, 15.784928], [2.853988, 2.85402, 7.892464], [2.853976, 2.85404, 15.784928], [5.707994, 1e-05, 3.946232], [5.707982, 3e-05, 11.838696], [5.70797, 5e-05, 19.73116], [2.853994, 2.85401, 3.946232], [2.853982, 2.85403, 11.838696], [2.85397, 2.85405, 19.73116], [2.853952, 4.3e-05, 1.980912], [2.85394, 6.3e-05, 9.873376], [2.853928, 8.3e-05, 17.76584], [5.707957, 2.854062, 1.980927], [5.707945, 2.854082, 9.873391], [5.707933, 2.854102, 17.765855], [2.854036, 5.707976, 5.911553], [2.854024, 5.707996, 13.804017], [3.1e-05, 2.853958, 5.911537], [1.9e-05, 2.853978, 13.804001], [7e-06, 2.853998, 21.696465], [1.426997, 1.427033, 23.694657], [1.426997, 1.427033, 31.657442], [1.426997, 1.427033, 39.620227], [4.280997, 1.427077, 23.695289], [4.280997, 1.427077, 31.658074], [4.280997, 1.427077, 39.620859], [4.28103, 1.427022, 0.000316], [1.426937, 4.281033, 23.694657], [1.426937, 4.281033, 31.657442], [1.426937, 4.281033, 39.620227], [4.280937, 4.281077, 23.695289], [4.280937, 4.281077, 31.658074], [4.280937, 4.281077, 39.620859], [4.28097, 4.281022, 0.000316], [0.000462, 5.707973, 25.685669], [0.000462, 5.707973, 33.648454], [0.000462, 5.707973, 41.611239], [2.853472, 2.853973, 25.685669], [2.853472, 2.853973, 33.648454], [2.853472, 2.853973, 41.611239], [1.426997, 1.427033, 27.676681], [1.426997, 1.427033, 35.639466], [1.426997, 1.427033, 43.602251], [4.280997, 1.427077, 27.676049], [4.280997, 1.427077, 35.638834], [4.280997, 1.427077, 43.601619], [1.426937, 4.281033, 27.676681], [1.426937, 4.281033, 35.639466], [1.426937, 4.281033, 43.602251], [4.280937, 4.281077, 27.676049], [4.280937, 4.281077, 35.638834], [4.280937, 4.281077, 43.601619], [5.707472, 0.000137, 21.704276], [5.707472, 0.000137, 29.667061], [5.707472, 0.000137, 37.629846], [5.707472, 0.000137, 45.592631], [2.854462, 2.854137, 29.667061], [2.854462, 2.854137, 37.629846], [2.854462, 2.854137, 45.592631], [5.707967, 5.5e-05, 23.694973], [5.707967, 5.5e-05, 31.657758], [5.707967, 5.5e-05, 39.620543], [2.853967, 2.854055, 23.694973], [2.853967, 2.854055, 31.657758], [2.853967, 2.854055, 39.620543], [2.854, 2.854, 0.0], [5.707967, 5.5e-05, 27.676365], [5.707967, 5.5e-05, 35.63915], [5.707967, 5.5e-05, 43.601935], [2.853967, 2.854055, 27.676365], [2.853967, 2.854055, 35.63915], [2.853967, 2.854055, 43.601935], [2.853978, 3.3e-05, 25.685669], [2.853978, 5.708033, 33.648454], [2.853978, 5.708033, 41.611239], [5.707956, 2.854033, 25.685669], [5.707956, 2.854033, 33.648454], [5.707956, 2.854033, 41.611239], [2.853956, 7.7e-05, 21.704276], [2.853956, 7.7e-05, 29.667061], [2.853956, 7.7e-05, 37.629846], [2.853956, 7.7e-05, 45.592631], [5.707978, 2.854077, 29.667061], [-2.2e-05, 2.854077, 37.629846], [-2.2e-05, 2.854077, 45.592631]]}, "structure_after_relaxing_A": {"symbols": ["O", "O", "O", "O", "O", "O", "O", "O", "O", "O", "O", "O", "O", "O", "O", "O", "O", "O", "O", "O", "O", "O", "O", "O", "O", "O", "O", "O", "O", "O", "O", "O", "O", "Nb", "Nb", "Nb", "Sb", "Sb", "Sb", "Sb", "Sb", "Sb", "Sb", "Sb", "K", "K", "K", "K", "K", "K", "K", "K", "K", "K", "K", "O", "O", "O", "O", "O", "O", "O", "O", "O", "O", "O", "O", "O", "O", "O", "O", "O", "O", "O", "O", "O", "O", "O", "O", "O", "O", "O", "O", "O", "O", "O", "O", "O", "O", "O", "O", "O", "O", "O", "Nb", "Nb", "Nb", "Nb", "Nb", "Nb", "Nb", "Nb", "Nb", "Nb", "Nb", "Nb", "Nb", "K", "K", "K", "K", "K", "K", "K", "K", "K", "K", "K", "K", "K"], "cell": [[5.708, 0.0, 0.0], [0.0, 5.708, 0.0], [-3.3e-05, 5.5e-05, 47.583327]], "positions": [[1.426702, 1.426712, 47.562793], [1.426792, 1.42674, 7.892175], [1.426917, 1.426874, 15.78641], [4.281276, 1.426825, 7.892573], [4.281127, 1.426959, 15.786808], [1.42661, 4.281312, 47.562973], [1.4267, 4.281214, 7.892355], [1.426825, 4.28112, 15.78659], [4.281184, 4.281299, 7.892753], [4.281035, 4.281205, 15.786988], [0.000281, 0.000107, 1.97632], [0.000269, 0.000127, 9.869666], [0.000257, 0.000147, 17.765431], [2.853513, 2.853823, 1.97707], [2.853501, 2.853843, 9.869722], [2.853489, 2.853863, 17.764521], [1.427589, 1.427382, 3.94243], [1.427922, 1.427728, 11.839118], [1.427425, 1.427307, 19.740845], [4.280576, 1.427617, 3.941842], [4.280219, 1.427963, 11.83853], [4.280692, 1.427542, 19.740257], [1.427412, 4.280403, 3.942174], [1.427745, 4.280097, 11.838862], [1.427248, 4.280558, 19.740589], [4.280399, 4.280638, 3.941586], [4.280042, 4.280332, 11.838274], [4.280515, 4.280793, 19.740001], [5.707707, 5.707912, 5.915429], [5.707695, 5.707932, 13.807726], [2.854474, 2.854196, 5.916055], [2.854462, 2.854216, 13.80767], [2.85445, 2.854236, 21.707179], [0.0, -0.0, -0.010031], [5.707988, 2e-05, 7.892464], [5.707976, 4e-05, 15.787839], [2.853988, 2.85402, 7.892464], [2.853976, 2.85404, 15.785356], [5.707994, 1e-05, 3.945346], [5.707982, 3e-05, 11.838696], [5.70797, 5e-05, 19.738021], [2.853994, 2.85401, 3.950744], [2.853982, 2.85403, 11.838696], [2.85397, 2.85405, 19.73215], [2.853952, 4.3e-05, 1.974451], [2.85394, 6.3e-05, 9.873376], [2.853928, 8.3e-05, 17.769366], [5.707957, 2.854062, 1.97442], [5.707945, 2.854082, 9.873391], [5.707933, 2.854102, 17.772158], [2.854036, 5.707976, 5.910591], [2.854024, 5.707996, 13.804017], [3.1e-05, 2.853958, 5.910571], [1.9e-05, 2.853978, 13.804001], [7e-06, 2.853998, 21.712608], [1.42681, 1.426918, 23.705634], [1.426997, 1.427033, 31.657442], [1.427001, 1.427035, 39.61969], [4.281184, 1.426962, 23.706266], [4.280997, 1.427077, 31.658074], [4.280993, 1.427079, 39.620322], [4.281099, 1.426959, -0.019929], [1.42675, 4.281148, 23.705634], [1.426937, 4.281033, 31.657442], [1.426941, 4.281031, 39.61969], [4.281124, 4.281192, 23.706266], [4.280937, 4.281077, 31.658074], [4.280933, 4.281075, 39.620322], [4.281039, 4.281085, -0.019929], [0.000462, 5.707973, 25.680858], [0.000462, 5.707973, 33.648454], [0.000462, 5.707973, 41.610184], [2.853472, 2.853973, 25.679746], [2.853472, 2.853973, 33.648454], [2.853472, 2.853973, 41.610606], [1.42698, 1.427054, 27.674393], [1.426997, 1.427033, 35.639466], [1.426964, 1.427003, 43.599562], [4.281014, 1.427098, 27.673761], [4.280997, 1.427077, 35.638834], [4.28103, 1.427047, 43.59893], [1.42692, 4.281012, 27.674393], [1.426937, 4.281033, 35.639466], [1.426904, 4.281063, 43.599562], [4.280954, 4.281056, 27.673761], [4.280937, 4.281077, 35.638834], [4.28097, 4.281107, 43.59893], [5.707472, 0.000137, 21.70861], [5.707472, 0.000137, 29.664851], [5.707472, 0.000137, 37.629846], [5.707472, 0.000137, 45.590481], [2.854462, 2.854137, 29.664558], [2.854462, 2.854137, 37.629846], [2.854462, 2.854137, 45.591394], [5.707967, 5.5e-05, 23.696483], [5.707967, 5.5e-05, 31.657758], [5.707967, 5.5e-05, 39.62008], [2.853967, 2.854055, 23.693767], [2.853967, 2.854055, 31.657758], [2.853967, 2.854055, 39.62043], [2.854, 2.854, -0.007214], [5.707967, 5.5e-05, 27.673985], [5.707967, 5.5e-05, 35.63915], [5.707967, 5.5e-05, 43.599815], [2.853967, 2.854055, 27.673088], [2.853967, 2.854055, 35.63915], [2.853967, 2.854055, 43.600955], [2.853978, 3.3e-05, 25.678468], [2.853978, 5.708033, 33.648454], [2.853978, 5.708033, 41.610712], [5.707956, 2.854033, 25.683632], [5.707956, 2.854033, 33.648454], [5.707956, 2.854033, 41.6107], [2.853956, 7.7e-05, 21.709271], [2.853956, 7.7e-05, 29.662844], [2.853956, 7.7e-05, 37.629846], [2.853956, 7.7e-05, 45.589684], [5.707978, 2.854077, 29.665136], [-2.2e-05, 2.854077, 37.629846], [-2.2e-05, 2.854077, 45.589614]]}}, "run_times": ["r²SCAN relaxation of a strained layer in the DFT code, 4 runs (20 atoms): 18 to 55 s each on 16 vCPUs (AMD EPYC).", "r²SCAN bands and permittivity of a strained layer in the DFT code, 2 runs (20 atoms): 55 to 105 s each on 16 vCPUs (AMD EPYC).", "r²SCAN, HSE06, dielectric-dependent hybrid and spin–orbit levels of a strained layer in the DFT code, 2 runs (20 atoms): 91 to 179 s each on 16 vCPUs (AMD EPYC).", "r²SCAN relaxation of the superlattice (120 atoms): 324 s on 16 vCPUs (AMD EPYC)."]}